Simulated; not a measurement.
{"formula": "YCo2P2", "space_group": "P4/nmm", "property": "optical response and colour of a metal", "method": {"name": "r²SCAN", "program": "dft", "known_error": "In our tests on 21 metals, its reflectance near 633 nm missed the measured one by 4 percentage points in the median, but by 19 to 28 in copper, TiN and AuAl₂, and in an earlier test by 38 in VN."}, "notes": ["The spectrum is that of independent particles, without local fields or spin–orbit coupling. The free electrons' damping isn't calculated, but taken as 0.1 eV. The transitions between bands are smeared by 0.1 eV, and their lifetimes, which would smooth peaks and dips, are left out.", "A reflectance is a flat surface's at normal incidence, and the colour is that of its mirror reflection in daylight. They and ε are means over polarisations. The film is free-standing and has that mean ε, and the sunlight is AM1.5G. The sphere is far smaller than the wavelength, and a value for a range is a mean over photon energy.", "These are the figures of the magnetic order that is given, and can change much with that order. The plasma energy and colour can be far off if the moments are false.", "The lowest plasmon is taken as the first energy at which ε₁ rises through zero with an ε₂ under 2, or under 5 if that zero is sharp. The strongest peak of energy loss can lie far higher. Over 8 eV ε₁ often grazes zero, so the plasmon can be many eV wide, and another zero could have counted. Its energy hasn't been tested against measurement.", "The remaining notes are on the crystal's structure and ground state.", "r²SCAN puts the magnetic metals Cr, Fe and Co too low in energy beside many of their compounds, so one that has been made can seem unstable, most of all where that element is among its competing phases.", "r²SCAN can give a metal moments that are too large, or that the real one lacks, and can choose the wrong order."], "caution": "The crystal's structure or ground state is in some doubt; see the notes after the results.", "values": {"unscreened_plasma_energy_of_free_electrons_eV": 4.18, "least_unscreened_plasma_energy_over_polarisations_eV": 2.74, "polarisation_of_plasmon_and_onset": "across c", "lowest_plasmon_eV": 19.64, "interband_onset_eV": null, "reflectance_percent": {"450 nm": 43, "550 nm": 46, "633 nm": 44, "650 nm": 44}, "permittivity_at_633_nm": {"ε1": 5.0, "ε2": 15}, "interband_ε2": {"0.5 eV": 41, "0.75 eV": 29, "1 eV": 19, "1.25 eV": 18, "1.5 eV": 17, "2 eV": 15, "3 eV": 10, "5 eV": 9.0}, "colour_CIELAB": {"L*": 74, "a*": -3, "b*": 3, "C*": 4}, "sunlight_absorbed_by_an_opaque_piece_percent": 49, "daylight_through_a_10_nm_film_percent": 29, "width_of_hyperbolic_range_eV": 0.0, "absorption_of_a_small_sphere_in_water_um2_per_um3": {"400 to 700 nm": 16, "700 to 1350 nm": 7.9}, "mean_interband_ε2_from_800_to_2500_nm": 23}, "structure": {"origin_choice": 2, "cell": {"a": 3.912, "c": 8.975}, "sites": [["Y", "2c", 0.25, 0.25, 0.2556], ["Co", "2a", 0.75, 0.25, 0], ["Co", "2c", 0.25, 0.25, 0.6132], ["P", "2b", 0.75, 0.25, 0.5], ["P", "2c", 0.25, 0.25, 0.8674]], "relaxed_in": "r²SCAN", "starting_structure": "a calculated one from the Alexandria database"}, "ground_state": {"method": "r²SCAN", "program": "dft", "energy_above_hull_meV_per_atom": 43, "magnetic_order": "ferromagnetic", "kind_of_order_is_decided_in_this_method": false}, "notes_on_the_results": {"notes": ["The free electrons' plasma energy is 4.18 eV (4.7 across c and 2.7 along c). The plasmon is given for light polarised across c, where the crystal conducts best. That polarisation's ε₁ first rises through zero at 1.37 eV, but with an ε₂ of 13 that is too damped to count as a plasmon. The lowest zero that is sharp, or has little loss, is the plasmon at 19.64 eV.", "For light polarised across c, the ε₂ of the transitions between bands is already over 1 at 0.3 eV, the lowest energy that is looked at, so no onset is given. A clear window, in which it stays under 1 just above the plasmon, is looked for only where the plasmon lies under 5 eV.", "At 633 nm, by axis, ε is 6.5 + 12i across c and 1.9 + 20i along c. Depending on the polarisation, it reflects 40% across c and 52% along c, a contrast of 12 points.", "The absorption of a small sphere of it in water has no strong, clear peak between 0.5 and 5 eV, but rises to 45 μm² per μm³ by 5 eV. The sphere's plasmon needs ε₁ near −3.5 and a small ε₂.", "From 2.12 eV to 2.56 eV, ε₁ is negative for one polarisation and positive for another, and that is the widest of several such stretches. But to count as hyperbolic it has to be larger in size than ε₂ in both, and no such range is 0.05 eV wide. Within that stretch it comes nearest at 2.36 eV, where ε is 6.1 + 16i across c and −1.6 + 14i along c.", "The remaining notes are on the crystal's structure and ground state.", "The crystal lies 43 meV per atom above another structure of this formula, one built by analogy with a form of SmCo₂P₂, in space group I4/mmm.", "The magnetic order is undecided, since the lowest states are too close to rank with confidence."]}, "run_times": {"this_property": ["r²SCAN single point with independent-particle optics (10 atoms, 800 k-points, 400-point k-mesh for the optics, 132 bands, k·p interpolation between the k-points, spin-polarised): 49 s on 16 vCPUs (AMD EPYC)."]}}